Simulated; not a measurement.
{"formula": "C12H6Br4", "space_group": "C2/c", "property": "electric field gradients and quadrupole couplings", "method": {"name": "r²SCAN+rVV10", "program": "dft", "known_error": "In our tests on 74 crystals, 83 quadrupole couplings of various elements lay typically 10% from the measured ones, and within 25% four times in five, though small ones can be far off."}, "notes": ["The gradients are for atoms at rest. Vzz is the tensor's principal value of largest size. A coupling is the size of eQVzz/h, for the isotope's tabulated quadrupole moment Q (Stone, IAEA, INDC(NDS)-0833, 2021). A site's number counts its element's sites in the structure's order.", "Our tests had no ²H. Where water or a CH₃, NH₃ or NH₄ group turns, a measured coupling is an average, and can be far smaller.", "The remaining notes are on the crystal's structure and ground state.", "In a crystal of molecules, the gap in r²SCAN+rVV10 was typically 35 to 45% narrower than by G₀W₀ in our tests."], "structure": {"cell": {"a": 16.639, "b": 7.196, "c": 11.096, "beta": 110.9}, "sites": [["C", "8f", 0.0073, 0.2175, 0.3195], ["C", "8f", 0.0339, 0.2274, 0.584], ["C", "8f", 0.0449, 0.2753, 0.008], ["C", "8f", 0.059, 0.2722, 0.1387], ["C", "8f", 0.0871, 0.1666, 0.4101], ["C", "8f", 0.0987, 0.1738, 0.5399], ["H", "8f", 0.0451, 0.232, 0.6861], ["H", "8f", 0.1206, 0.3138, 0.2081], ["H", "8f", 0.1389, 0.1209, 0.3796], ["Br", "8f", 0.1366, 0.3448, 0.9538], ["Br", "8f", 0.2065, 0.1065, 0.6649]], "relaxed_in": "r²SCAN+rVV10", "starting_structure": "a measured one from the Crystallography Open Database"}, "values": {"sites": {"C1": {"Vzz_1e21_V_per_m2": 2.55, "asymmetry": 0.33}, "C2": {"Vzz_1e21_V_per_m2": 2.08, "asymmetry": 0.28}, "C3": {"Vzz_1e21_V_per_m2": -3.37, "asymmetry": 0.55}, "C4": {"Vzz_1e21_V_per_m2": 2.24, "asymmetry": 0.14}, "C5": {"Vzz_1e21_V_per_m2": 2.22, "asymmetry": 0.19}, "C6": {"Vzz_1e21_V_per_m2": -3.43, "asymmetry": 0.63}, "H1": {"Vzz_1e21_V_per_m2": 2.87, "asymmetry": 0.08, "isotope": "2H", "quadrupole_coupling_size_MHz": 0.198, "highest_NQR_line_MHz": 0.153}, "H2": {"Vzz_1e21_V_per_m2": 2.91, "asymmetry": 0.08, "isotope": "2H", "quadrupole_coupling_size_MHz": 0.201, "highest_NQR_line_MHz": 0.155}, "H3": {"Vzz_1e21_V_per_m2": 2.84, "asymmetry": 0.08, "isotope": "2H", "quadrupole_coupling_size_MHz": 0.197, "highest_NQR_line_MHz": 0.151}, "Br1": {"Vzz_1e21_V_per_m2": 75.2, "asymmetry": 0.06, "Vzz_axis": "towards a neighbouring C", "isotope": "79Br", "quadrupole_coupling_size_MHz": 562, "highest_NQR_line_MHz": 281}, "Br2": {"Vzz_1e21_V_per_m2": 74.5, "asymmetry": 0.09, "Vzz_axis": "towards a neighbouring C", "isotope": "79Br", "quadrupole_coupling_size_MHz": 556, "highest_NQR_line_MHz": 278}}}, "ground_state": {"method": "r²SCAN+rVV10", "program": "dft", "energy_above_hull_meV_per_atom": 190, "magnetic_order": "none"}, "notes_on_the_results": {"notes": ["By Löwdin's projections, Br1's p orbital along the axis of Vzz holds 1.19 electrons, and the two across it 1.94 each on average; Br2's p orbital along the axis of Vzz holds 1.20 electrons, and the two across it 1.94 each on average. These counts move charge from anions to cations, so they compare only between sites with like neighbours, and to about 0.03 electron. In our tests such counts followed large changes of a gradient, but not always those of about 10%."]}, "run_times": {"this_property": ["r²SCAN+rVV10 single point with electric field gradients (44 atoms, 72 k-points): 27 s on 16 vCPUs (Intel Xeon).", "r²SCAN+rVV10 single point (44 atoms, 72 k-points): 17 s on 16 vCPUs (AMD EPYC).", "Together these used 12 vCPU-minutes."]}}